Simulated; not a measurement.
{"formula": "Zr4PtZn", "space_group": "I422", "property": "plasma frequency and Fermi velocity", "method": {"name": "r²SCAN", "program": "The DFT code and BoltzTraP2 26.3.1", "known_error": "In our tests on 28 metals, its plasma frequencies missed the measured ones by 13% in the median and were mostly too high, most of all in the magnets Fe and FeSn, at 1.7 and 2.6 times the measured."}, "notes": ["BoltzTraP2 interpolated the bands from 405 irreducible k-points. The sums over the Fermi surface are at 300 K, without spin–orbit coupling. The plasma frequency is Drude's, unscreened. All electrons are taken to have one mean free path λ, which isn't calculated. Correlations that make electrons heavier are left out."], "values": {"plasma_frequency_eV": 3.11, "rms_fermi_velocity_1e5_m_per_s": 2.95, "resistivity_times_mean_free_path_1e-16_ohm_m2": 16.1, "lowest_plasma_frequency_eV": 2.61, "highest_plasma_frequency_eV": 3.92, "resistivity_times_mean_free_path_along_best_axis_1e-16_ohm_m2": 10.9, "resistivity_times_mean_free_path_along_worst_axis_1e-16_ohm_m2": 21.4}, "structure": {"cell": {"a": 6.737, "c": 5.317}, "sites": [["Zr", "8j", 0.1574, 0.6574, 0.25], ["Pt", "2a", 0, 0, 0], ["Zn", "2b", 0, 0, 0.5]], "relaxed_in": "r²SCAN", "starting_structure": "a calculated one, made by putting other elements into a structure from the Materials Project or the Crystallography Open Database and relaxing it with the learned potential PET-OMat"}, "ground_state": {"method": "r²SCAN", "program": "dft", "energy_above_hull_meV_per_atom": 22, "magnetic_order": "none"}, "notes_on_the_results": {"notes": ["The plasma frequency is 2.61 eV in the ab plane and 3.92 along c, with a root mean square of 3.11. On their own k-mesh, these sums have 0.85 states per eV and atom at the Fermi level.", "The resistivity times λ is 21.4 × 10⁻¹⁶ Ω m² in the ab plane and 10.9 along c, with a harmonic mean of 16.1."]}, "run_times": {"this_property": ["r²SCAN single point with band energies, 2 runs (6 atoms, 360 k-points): 16 s (bands at 75 k-points) and 24 s (bands at 196 k-points) on 4 vCPUs (AMD EPYC).", "r²SCAN single point with band energies, 3 runs (6 atoms, 360 k-points): from 11 s to 14 s (both of those: bands at 320 k-points) on 16 vCPUs (AMD EPYC), summing to 39 s.", "BoltzTraP2, band interpolation and Boltzmann transport, 3 runs (6 atoms): from 5 s (7 bands, 75 irreducible k-points) to 6 s (8 bands, 405 irreducible k-points) on 4 vCPUs (Intel Xeon), summing to 16 s.", "Together these used 14 vCPU-minutes."]}}